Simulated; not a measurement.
{"formula": "Rh2IrAl", "space_group": "I4/mmm", "property": "relaxed structure and formation energy", "method": {"name": "r²SCAN", "program": "dft", "known_error": "On alloys and other crystals with few anions or none in our tests, it missed measured formation enthalpies by 0.05 eV per atom and volumes by 1.5% on average. Its competing phases and elements may have used any of our builds. Put on one zero, their energies agreed within 0.13 meV per atom in nine of ten, but about one magnetic run in fifty ended in another state."}, "notes": ["A learned potential took the relaxation's first steps, and DFT finished it. No distortion of lower symmetry was looked for, except any that an order of spins or orbitals brings, so the crystal may be unstable against one.", "The values with spin–orbit coupling rest on a further run, with no atom moved. All the others leave it out.", "The hull is built from a list of measured and predicted phases of these elements, in the same method. Most of those were relaxed by a learned potential and then loosely by DFT, which in a few left the potential's cell as it was.", "In our tests the cohesive energies of 22 transition metals missed by 0.4 eV per atom on average, and a compound carries its elements' errors in proportion.", "The states at the Fermi level are averaged over about 0.1 eV.", "The formation energy is relative to fcc Rh, fcc Ir and fcc Al.", "Our list of phases has no other structure of this formula, so none was compared."], "values": {"formation_energy_eV_per_atom": -0.507, "energy_above_hull_meV_per_atom": 90, "cohesive_energy_eV_per_atom": 5.91, "band_gap_eV": 0.0, "states_at_fermi_level_per_eV_per_atom": 0.46, "unenhanced_sommerfeld_coefficient_mJ_per_K2_per_mol_of_atoms": 1.09, "density_g_per_cm3": 12.82, "volume_Å3_per_atom": 13.76, "magnetic_order": "none", "formation_energy_with_spin_orbit_eV_per_atom": -0.512, "band_gap_with_spin_orbit_eV": 0.0, "states_at_fermi_level_with_spin_orbit_per_eV_per_atom": 0.42, "dimensions_of_bonding": 3, "is_polar": false, "nearest_neighbours_Å": {"Rh–Al": 2.68, "Rh–Ir": 2.68}, "neighbours": {"Rh": "4 Ir at 2.68 Å, 4 Al at 2.68 Å and 4 Rh at 2.70 Å [cuboctahedron]", "Ir": "8 Rh at 2.68 Å and 4 Al at 2.70 Å [cuboctahedron]", "Al": "8 Rh at 2.68 Å and 4 Ir at 2.70 Å [cuboctahedron]"}, "shortest_distances_of_other_pairs_Å": {"Ir–Ir": 3.82, "Al–Al": 3.82}, "lowest_mixture_of_other_formulas": [{"formula": "RhAl", "space_group": "Pm-3m", "share_of_atoms": 0.5, "formation_energy_eV_per_atom": -1.167, "structure_is_from": "the Materials Project"}, {"formula": "Rh4Ir5", "space_group": "I4/mmm", "share_of_atoms": 0.375, "formation_energy_eV_per_atom": -0.028, "structure_is_from": "OQMD"}, {"formula": "Rh2Ir", "space_group": "Immm", "share_of_atoms": 0.125, "formation_energy_eV_per_atom": -0.025, "structure_is_from": "Alexandria"}], "energy_above_that_mixture_meV_per_atom": 90}, "structure": {"cell": {"a": 3.82, "c": 7.543}, "sites": [["Rh", "4d", 0, 0.5, 0.25], ["Ir", "2a", 0, 0, 0], ["Al", "2b", 0, 0, 0.5]], "relaxed_in": "r²SCAN", "before_relaxation": {"source": "a calculated one from the Alexandria database", "space_group": "I4/mmm", "cell": {"a": 3.86, "c": 7.591}, "sites": [["Rh", "4d", 0, 0.5, 0.25], ["Ir", "2a", 0, 0, 0], ["Al", "2b", 0, 0, 0.5]]}}, "notes_on_the_results": {"notes": ["No lower state came from starting with parallel or opposed spins."]}, "run_times": {"relaxation_and_ground_state": ["The learned potential PET-MAD, first guess at the structure, which DFT may not use (4 atoms): 10 s on 4 vCPUs (Intel Xeon).", "r²SCAN single point, 8 runs: from 6 s (4 atoms, 144 k-points, spin-polarised) to 18 s (8 atoms, 300 k-points, spin-polarised, light settings) on 4 vCPUs (Intel Xeon), summing to 78 s.", "r²SCAN relaxation (4 atoms, 800 k-points, 5 steps): 10 s on 4 vCPUs (Intel Xeon).", "r²SCAN relaxation (4 atoms, 3,888 k-points, 4 steps): 8 s on 16 vCPUs (AMD EPYC).", "r²SCAN single point with band energies (4 atoms, 800 k-points, bands at 301 k-points): 12 s on 4 vCPUs (Intel Xeon).", "r²SCAN single point with density of states (4 atoms, 15×15×15 k-mesh): 22 s on 4 vCPUs (Intel Xeon).", "r²SCAN+SOC single point with density of states (4 atoms, 15×15×15 k-mesh): 13 s on 16 vCPUs (AMD EPYC).", "Together these used 14 vCPU-minutes."]}}